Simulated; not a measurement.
{"formula": "RbMgPuTe3", "space_group": "P2_1/m", "property": "relaxed structure and formation energy", "method": {"name": "r²SCAN+rVV10", "program": "dft", "known_error": "On compounds of Pa to Cm in our tests, with or without rVV10, it missed over 50 measured formation enthalpies by 0.07 to 0.08 eV per atom and 147 volumes by 2.2% on average."}, "notes": ["A learned potential took the relaxation's first steps, and DFT finished it. No distortion of lower symmetry was looked for, except any that an order of spins or orbitals brings, so the crystal may be unstable against one.", "The values with spin–orbit coupling rest on a further run, with no atom moved and the spins started along c. All the others leave it out. With Pa to Cm we haven't tested the coupling's effect on the formation energy against measurement, and it can differ much between functionals and between programs.", "The hull is built from a list of measured and predicted phases of these elements, in the same method. Most of those were relaxed by a learned potential and then loosely by DFT, which in a few left the potential's cell as it was.", "In our tests the cohesive energies of Th to Cm missed by up to 1 eV per atom.", "The density takes Pu's mass number as 244.", "A label such as Te1 counts that element's sites, in the structure's order.", "The formation energy is relative to bcc Rb, hcp Mg, distorted δ-Pu (not its usual form, antiferromagnetic in r²SCAN+rVV10, unlike the real metal) and trigonal Te.", "Our list of phases has no other structure of this formula, so none was compared.", "A partly filled 5f shell has several states in r²SCAN, and a calculation can end in one that is up to 0.1 eV per atom above the lowest, with another gap and another ranking of the magnetic orders.", "The moments on plutonium are the spins alone, without the orbital moment, which opposes the spin and is usually as large or larger. The real moments on plutonium, and their order, may be quite different, or they may vanish. With five 5f electrons plutonium's real moment is about 1 μB at most, and with six it is zero, so a larger spin here doesn't mean a larger real moment.", "Plutonium has no stable isotope, so this crystal is radioactive.", "Its gap is called direct or indirect in the zone of the magnetic cell, which is twice as large as the crystal's primitive cell and folds its bands.", "Its band edges weren't searched for again with spin–orbit coupling, so its gap with that may be too wide. Its two gaps alone don't show whether spin–orbit coupling has inverted the bands.", "r²SCAN+rVV10 can choose the wrong magnetic order, or give one to a crystal that really has none."], "caution": "Some of these results are doubtful; see the notes after them.", "values": {"formation_energy_eV_per_atom": -1.288, "energy_above_hull_meV_per_atom": 24, "cohesive_energy_eV_per_atom": 3.6, "band_gap_eV": 0.46, "gap_is_direct": false, "least_direct_gap_eV": 0.54, "density_g_per_cm3": 5.38, "volume_Å3_per_atom": 37.88, "magnetic_order": "antiferromagnetic", "kind_of_order_is_decided_in_this_method": false, "net_moment_μB_per_formula_unit": 0.0, "formation_energy_with_spin_orbit_eV_per_atom": -1.267, "band_gap_with_spin_orbit_eV": 0.49, "dimensions_of_bonding": 3, "is_polar": false, "nearest_neighbours_Å": {"Mg–Te": 2.73, "Pu–Te": 3.1, "Rb–Te": 3.64}, "neighbours": {"Rb": "7 Te at 3.64 to 3.89 Å", "Mg": "4 Te (1 at 2.73, 2 at 2.82 and 1 at 2.85 Å) [MgTe₄ tetrahedron]", "Pu": "6 Te at 3.10 to 3.31 Å [PuTe₆ octahedron, angles 85 to 95°]", "Te1": "1 Mg at 2.73 Å, 2 Pu at 3.16 Å and 3 Rb (2 at 3.75 and 1 at 3.76 Å)", "Te2": "3 Pu (1 at 3.10 and 2 at 3.13 Å) and 2 Rb at 3.64 Å", "Te3": "3 Mg (2 at 2.82 and 1 at 2.85 Å), 1 Pu at 3.31 Å and 2 Rb at 3.89 Å"}, "shortest_distances_of_other_pairs_Å": {"Mg–Mg": 3.36, "Mg–Pu": 3.79}, "lowest_mixture_of_other_formulas": [{"formula": "RbPuTe2", "space_group": "R-3m", "share_of_atoms": 0.667, "formation_energy_eV_per_atom": -1.453, "structure_is_by_analogy": true}, {"formula": "MgTe", "space_group": "P6_3mc", "share_of_atoms": 0.333, "formation_energy_eV_per_atom": -1.029, "structure_is_from": "the Materials Project"}], "energy_above_that_mixture_meV_per_atom": 24}, "structure": {"cell": {"a": 9.673, "b": 4.632, "c": 10.606, "beta": 106.94}, "sites": [["Rb", "2e", 0.2114, 0.25, 0.2415], ["Mg", "2e", 0.0871, 0.25, 0.6088], ["Pu", "2e", 0.6737, 0.25, 0.1371], ["Te", "2e", 0.1063, 0.25, 0.871], ["Te", "2e", 0.5329, 0.25, 0.834], ["Te", "2e", 0.7884, 0.25, 0.4632]], "relaxed_in": "r²SCAN+rVV10", "before_relaxation": {"source": "a calculated one from the Alexandria database", "space_group": "P2_1/m", "cell": {"a": 9.899, "b": 4.601, "c": 10.916, "beta": 108.51}, "sites": [["Rb", "2e", 0.2135, 0.25, 0.2371], ["Mg", "2e", 0.0862, 0.25, 0.6089], ["Pu", "2e", 0.6737, 0.25, 0.1393], ["Te", "2e", 0.1102, 0.25, 0.868], ["Te", "2e", 0.5305, 0.25, 0.8421], ["Te", "2e", 0.7881, 0.25, 0.461]]}}, "notes_on_the_results": {"notes": ["Through its 4 Te, Mg shares edges with 2 Mg and 2 Pu, and corners with 2 Mg (Mg–Te–Mg 111°) and 1 Pu. Through its 6 Te, Pu shares edges with 2 Mg and 4 Pu, and a corner with 1 Mg. That count leaves out Rb.", "The magnetic order is undecided, since the lowest states are too close to rank with confidence.", "The gap depends on the order: in r²SCAN+rVV10 and on the same k-points, another state, with a net moment of 5.0 μB per formula unit, has a gap that is 0.06 eV narrower.", "In r²SCAN+rVV10, a gap as narrow as this crystal's is often half the real one, or less."]}, "run_times": {"relaxation_and_ground_state": ["The learned potential PET-OMat, first guess at the structure, which DFT may not use (12 atoms): 11 s on 4 vCPUs (AMD EPYC).", "r²SCAN+rVV10 single point (12 atoms, 30 k-points, spin-polarised): 3.5 min on 4 vCPUs (Intel Xeon).", "r²SCAN+rVV10 single point, 14 runs (spin-polarised): from 21 s (12 atoms, 48 k-points, light settings) to 5.8 min (48 atoms, 16 k-points, light settings) on 16 vCPUs, summing to 25 min.", "r²SCAN+rVV10 relaxation, 3 runs (spin-polarised): from 2.2 min (12 atoms, 80 k-points, 2 steps) to 5.8 min (12 atoms, 48 k-points, 11 steps) on 16 vCPUs (Intel Xeon), summing to 13 min.", "r²SCAN+rVV10 single point with band energies, 3 runs (24 atoms, spin-polarised): from 2.1 min (18 k-points, bands at 12 k-points) to 5.2 min (40 k-points, bands at 66 k-points) on 16 vCPUs, summing to 9.6 min.", "r²SCAN+rVV10+SOC single point with band energies (24 atoms, 18 k-points, bands at 12 k-points): 23 min on 32 vCPUs (Intel Xeon).", "Together these used 25 vCPU-hours."]}}